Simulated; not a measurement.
{"formula": "NpNiAsN", "space_group": "P4/nmm", "property": "magnetic ground state among collinear orders", "method": {"name": "r²SCAN", "program": "dft", "known_error": "On compounds of Ce, Yb and the actinides in our tests, it told rightly whether a magnet has a net moment or is an antiferromagnet in 29 of 41, and gave moments to 30 of 43 that have no magnetic order."}, "notes": ["The moments are spins alone, and a site's is that within a sphere whose radius is about 0.4 of its atom's shortest bond.", "The values with spin–orbit coupling rest on a further run, with no atom moved and the spins started along c. All the others leave it out. A small change in an actinide's spin doesn't show that the coupling matters little.", "A partly filled 5f shell has several states in r²SCAN, and a calculation can end in one that is up to 0.1 eV per atom above the lowest, with another gap and another ranking of the magnetic orders. In our tests, r²SCAN's volumes for metals with moments on uranium, plutonium or americium ran from 6% too small to 15% too large.", "The moments on neptunium are the spins alone, without the orbital moment, which opposes the spin and is usually as large or larger. The real moments on neptunium, and their order, may be quite different, and in many such metals they vanish.", "The fillings of the 5f orbitals in these states weren't compared, so some of the difference between them may not be a coupling of the spins.", "DFT can miss strong correlation in the 5f bands of neptunium, so the real states at the Fermi level may be quite different.", "r²SCAN can give a metal moments that are too large, or that the real one lacks, and can choose the wrong order."], "caution": "Some of these results are doubtful; see the notes after them.", "values": {"magnetic_order": "antiferromagnetic", "kind_of_order_is_decided_in_this_method": true, "net_moment_μB_per_formula_unit": 0.0, "site_moments_μB": {"Np": [2.62, -2.62], "As": [0.06, -0.06], "N": [0.23, -0.23]}, "with_spin_orbit": {"sizes_of_spin_moments_μB": {"Np": 2.4, "N": 0.21}}, "without_it_on_the_same_k_points": {"sizes_of_spin_moments_μB": {"Np": 2.62, "N": 0.23}}, "list_of_orders": [{"order": "the ground state's order (spins opposed in none of the Np–Np pairs at 3.54 Å, none at 3.94 Å and all at 6.45 Å)", "energy_meV_per_magnetic_atom": -14.3}, {"order": "parallel spins", "energy_meV_per_magnetic_atom": 0}, {"order": "spins opposed in half of the Np–Np pairs at 3.54 Å, half at 3.94 Å and half at 6.45 Å", "energy_meV_per_magnetic_atom": 60}, {"order": "spins opposed in half of the Np–Np pairs at 3.54 Å, all at 3.94 Å and half at 6.45 Å", "energy_meV_per_magnetic_atom": 111}, {"order": "spins opposed in all of the Np–Np pairs at 3.54 Å, none at 3.94 Å and none at 6.45 Å", "energy_meV_per_magnetic_atom": 151}]}, "structure": {"origin_choice": 2, "cell": {"a": 3.948, "c": 7.96}, "sites": [["Np", "2c", 0.25, 0.25, 0.3637], ["Ni", "2a", 0.75, 0.25, 0], ["As", "2c", 0.25, 0.25, 0.847], ["N", "2b", 0.75, 0.25, 0.5]], "relaxed_in": "r²SCAN", "starting_structure": "a calculated one from the Alexandria database"}, "ground_state": {"method": "r²SCAN", "program": "dft", "energy_above_hull_meV_per_atom": 0}, "notes_on_the_results": {"notes": ["By their coarse meshes of k-points, the list's energies can be several meV off.", "Spins are parallel out to 5.58 Å, and opposed in all of the Np–Np pairs at 6.43 Å and in none at 6.61 Å. The spins form (001) layers 2.2 to 5.8 Å apart, two up and two down.", "This is the lowest state found from seven collinear starts. The list's distances and energies, per Np, are from rougher runs with fewer k-points, on the structure relaxed from parallel spins. With the two compared states relaxed and with the full k-points, this state lies 24 meV per Np below parallel spins. The list leaves out further states, from +159 up."]}}